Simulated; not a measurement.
{"property": "structure and energy of a dislocation's core", "host": "GaN", "host_structure": "wurtzite", "dislocation": "basal 30° Shockley partial", "burgers_vector": "1/3⟨1-100⟩, 1.84 Å long", "line": "⟨11-20⟩", "glide_plane": "(0001)", "form": "Ga core: glide set, with its core atoms paired along the line; N core: glide set, unreconstructed", "series": "The basal 30° Shockley partial by host and by form, and the dislocations of GaN.", "cell": "A periodic cell of 288 atoms, 6.4 Å long along the line, has two straight dislocations of opposite sign, joined by a ribbon of I2 stacking fault. Each lies 15 Å from the nearest other, and the cell was strained to cancel its mean stress, except along the line. The two cores are chemically unlike, and can carry opposite charges, which shifts each one's electrostatic potential.", "method": "Plane-wave PAW DFT, at 0 K, with no vibrations or spin–orbit coupling. Every run has a cutoff of 330 eV (the middle of its fade, and below the program's default for many elements) and Gaussian smearing of 0.01 eV. r²SCAN relaxed the structures, at its own lattice. The values in HSE06 and a dielectric-dependent r²SCAN hybrid (18.4% exact exchange, which is 1/ε∞ in r²SCAN) are single points on those. Each supercell's energy follows the DFT code's search for lower electronic states, magnetic ones included. Forces are under 0.005 eV/Å on a 1×1×2 k-mesh that is shifted by a quarter step. The final energies and bands are on Γ-centred meshes, of 1×1×6 in r²SCAN, and 1×1×4 in HSE06 and the dielectric-dependent r²SCAN hybrid.", "search": "Classical potentials, fitted to other crystals of this sort or to this one, relaxed 718 starts from elasticity, some after heating. DFT relaxed 3 of their low or well-known forms. The learned potential PET-MAD then relaxed 320 random leaps from the lowest, and DFT relaxed 2 of its other forms. Only neutral, stoichiometric cells of this period were tried.", "definition": "Energies are for each Å of one dislocation, as the mean of the two. The excess is over the same atoms in the perfect crystal, and depends on this cell. The core's energy is that less the array's anisotropic elastic energy and the fault's, such that a lone dipole of width d along x has 2 E_core + 2 K ln(d/b) + γd. So it depends on the choice of b as the core's radius. The excess volume is the cell's over the crystal's for the same atoms, at the crystal's length along the line. It includes the change that would cancel the relaxation's leftover stress, by linear elasticity. Forms are compared by the core's energy, with r²SCAN's elastic and fault energies in every method.", "known_errors": "This kind of calculation missed its check against measurements. Only 4 of 11 HSE06 level depths were within a factor of 1.5 (median error 61%), and those of partials in CdTe, ZnSe and GaN, which charge each other in these cells, were 680–850% too deep. r²SCAN matched 9 of 11 imaged forms, no better than guessing, missing AlN's edge and GaN's mixed core. Two spacings in CdTe were 1% and 11% too wide. Energies and bond lengths are unchecked. For the lowest forms of 12 partials and Lomer dislocations, a cell with 1.8 times the atoms changed the core's energy by 0.005 eV/Å (2%) on average, and the array's HSE06 gap by 0.05 eV (5%). Split and metallic cores can change several times as much. In 19 random cases, twice as many leaps from another seed found a lower form twice, by up to 0.015 eV/Å (4%), and once missed the first search's, by 0.07 eV/Å (12%). In 58 tests of r²SCAN, PBEsol and RPBE on small cells, these settings gave forces within 0.5% of those at 600 eV with the default cores.", "doubts": ["Some of these results are doubtful; see the notes after them."], "excess_energy_eV_per_ang": {"r²SCAN": 0.793, "HSE06": 0.831, "dielectric-dependent r²SCAN hybrid": 0.854}, "agreement": "They span 0.061 eV/Å, or 7% of their mean size.", "in_r²SCAN": {"core_energy_eV_per_ang": 0.426, "elastic_energy_eV_per_ang": 0.342, "prefactor_K_eV_per_ang": 0.198, "fault_energy_mJ_per_m2": 52, "excess_volume_ang3_per_ang": 1.3, "crystal": {"lattice_ang": {"a": 3.184, "c": 5.184}, "stiffness_GPa": {"C11": 364, "C12": 133, "C13": 95, "C33": 401, "C44": 98}}}, "forms": {"energy_over_r²SCAN's_lowest_form_eV_per_ang": {"Ga core: glide set, with its core atoms paired along the line; N core: glide set, unreconstructed": {"r²SCAN": 0.0, "HSE06": 0.0, "dielectric-dependent r²SCAN hybrid": 0.0}, "N core: shuffle set, without the glide set's core column; Ga core: another bonding, which relaxed from the start 'shuffle set, without the glide set's core column'": {"r²SCAN": 0.574, "HSE06": 0.597, "dielectric-dependent r²SCAN hybrid": 0.6}}, "agreement": "No method puts another form more than 0.005 eV/Å below r²SCAN's lowest."}, "Kohn_Sham_levels": {"about": "In eV above the perfect crystal's valence edge, as the potential at the atoms farthest from the cores places it, and at the mesh's k-points. They include the shifts from the array's strain and its fault. Where has_gap is false, bands overlap or are partly filled. bands has up to four filled and four empty ones that reach into the gap (in a magnetic cell each is one spin's), each as its lowest and highest level, its filling, and at its end nearest mid-gap its shares within 2.3 bonds of the Ga core and the N core (where an even spread gives 0.11).", "r²SCAN": {"crystal's_gap": 2.37, "highest_filled_level": 1.1, "lowest_empty_level": 1.09, "has_gap": false, "sum_of_the_moments'_sizes_muB": 1.74}, "HSE06": {"crystal's_gap": 3.21, "highest_filled_level": 1.38, "lowest_empty_level": 1.73, "has_gap": true, "sum_of_the_moments'_sizes_muB": 1.98, "bands": [[-0.19, 0.17, 1.0, 0.01, 0.41], [0.21, 0.55, 1.0, 0.0, 0.91], [0.65, 1.3, 1.0, 0.0, 0.95], [0.81, 1.38, 1.0, 0.97, 0.0], [1.73, 2.95, 0.0, 0.0, 0.95], [2.46, 3.24, 0.0, 0.85, 0.0], [3.12, 4.92, 0.0, 0.21, 0.08]]}, "dielectric-dependent r²SCAN hybrid": {"crystal's_gap": 3.7, "highest_filled_level": 1.29, "lowest_empty_level": 2.39, "has_gap": true, "sum_of_the_moments'_sizes_muB": 1.97}}, "structure_in_r²SCAN": {"about": "z is along the line, and y normal to (0001). The atoms nearest to a core are given as element, x, y and z in Å from its middle, and Löwdin charge in e (less the cell's mean). Atoms count as bonded within 1.2 times the crystal's bond, and like ones that share no unlike neighbour within 1.22 times their covalent radii's sum and 1.4 bonds (1.5 if both lack a neighbour). A core is named after the element of most of its oddly bonded atoms.", "cell_ang": [[17.01, -15.57, 0.66], [16.21, 15.57, -0.73], [0.0, 0.0, 6.37]], "Ga core": {"period_ang": 6.37, "in_6.37_ang_of_line": {"rings_of_3_4_5_or_7_atoms": {"5": 3}, "atoms_without_their_four_usual_neighbours": {"Ga bonded to 1 Ga and 3 N": 2}}, "shortest_and_longest_bonds_ang": {"Ga–N": [1.9, 2.02], "Ga–Ga": [2.65, 2.65]}, "least_and_greatest_bond_angle_deg": [89, 126], "least_and_greatest_Voronoi_volume_percent_over_the_crystal's": [-2.9, 15.1], "electron's_potential_energy_around_it_over_the_far_atoms'_eV": -0.23, "atoms": ["Ga -0.19 0.26 5.74 0.66", "Ga -0.20 0.26 3.09 0.66", "N 1.42 -0.54 2.48 -0.82", "N 1.51 -0.57 5.70 -0.81", "N -1.82 -0.55 6.32 -0.82", "N -1.91 -0.58 3.11 -0.82", "N -0.18 2.15 6.01 -0.84", "N -0.20 2.15 2.82 -0.83", "Ga 2.41 0.12 0.94 0.82", "Ga 2.43 0.10 4.11 0.82", "Ga 1.21 -2.48 2.18 0.83", "Ga 1.23 -2.51 5.37 0.83", "Ga -2.80 0.10 1.51 0.84", "Ga -2.83 0.08 4.71 0.83", "Ga 0.73 2.76 1.22 0.84", "Ga 0.73 2.79 4.40 0.83", "Ga -1.67 -2.51 0.23 0.84", "Ga -1.68 -2.53 3.41 0.84", "N 0.20 -3.08 3.73 -0.82", "N 0.21 -3.09 0.54 -0.82", "N 2.51 2.05 4.25 -0.83", "N 2.52 2.06 1.07 -0.83", "Ga -2.02 2.73 6.15 0.84", "Ga -2.03 2.74 2.97 0.84", "N -2.89 2.03 4.58 -0.84", "N -2.90 2.04 1.39 -0.84"]}, "N core": {"period_ang": 3.18, "in_6.37_ang_of_line": {"rings_of_3_4_5_or_7_atoms": {}, "atoms_without_their_four_usual_neighbours": {"N bonded to 3 Ga": 2}}, "shortest_and_longest_bonds_ang": {"Ga–N": [1.86, 2.01]}, "least_and_greatest_bond_angle_deg": [97, 131], "least_and_greatest_Voronoi_volume_percent_over_the_crystal's": [-4.1, 15.4], "electron's_potential_energy_around_it_over_the_far_atoms'_eV": 0.21, "atoms": ["N 0.13 -0.12 3.56 -0.74", "N 0.13 -0.12 0.37 -0.74", "Ga -1.52 0.65 3.96 0.84", "Ga -1.52 0.65 0.78 0.84", "Ga 1.77 0.67 3.18 0.85", "Ga 1.77 0.67 6.37 0.85", "Ga 0.11 -1.99 3.52 0.85", "Ga 0.11 -1.99 0.33 0.85", "N -2.50 0.02 5.51 -0.82", "N -2.50 0.02 2.32 -0.82", "N 2.75 0.04 4.81 -0.84", "N 2.75 0.04 1.63 -0.84", "N -0.81 -2.64 5.12 -0.84", "N -0.81 -2.64 1.94 -0.84", "N -1.30 2.60 1.07 -0.82", "N -1.30 2.60 4.25 -0.82", "N 1.58 2.62 2.94 -0.83", "N 1.58 2.62 6.12 -0.83", "Ga -0.30 3.19 2.70 0.84", "Ga -0.30 3.19 5.89 0.84", "Ga -2.59 -1.93 5.31 0.84", "Ga -2.59 -1.93 2.13 0.84", "N 1.94 -2.60 0.17 -0.84", "N 1.94 -2.60 3.36 -0.84", "Ga 2.81 -1.91 1.75 0.85", "Ga 2.81 -1.91 4.93 0.85"]}}, "notes_on_the_results": {"doubts": ["In r²SCAN this cell has little or no gap, so its energy and structure may depend on the few k-points along the line, and a hybrid's gap or moments there can be false.", "In HSE06 the lowest form narrows the gap by 2.86 eV, about 850% more than the 0.30 eV from the cathodoluminescence of such pairs of partials (Medvedev et al., 2018)."]}, "run_times": ["r²SCAN relaxations of a clean dipole's atoms and cell, in the DFT code, 4 runs (284 to 288 atoms): 584 to 3,592 s each on 16 vCPUs (AMD EPYC).", "r²SCAN single point of a clean dipole, with a search for lower electronic states, in the DFT code (288 atoms): 1,612 s on 16 vCPUs (AMD EPYC).", "HSE06 single point of a clean dipole, with a search for lower electronic states, in the DFT code (288 atoms): 46 s on one H200.", "dielectric-dependent r²SCAN hybrid single point of a clean dipole, with a search for lower electronic states, in the DFT code (288 atoms): 71 s on one H200.", "r²SCAN relaxations of the stacking fault alone, in the DFT code (12 atoms): 32 s on 8 vCPUs (AMD EPYC).", "a search for other forms of the cores, with the learned potential PET-MAD, 2 runs (284 to 288 atoms): 456 to 796 s each on 16 vCPUs (AMD EPYC, Intel Xeon).", "r²SCAN single point of the perfect supercell, with a search for lower electronic states, in the DFT code (288 atoms): 204 s on 16 vCPUs (AMD EPYC).", "HSE06 single point of the perfect supercell, with a search for lower electronic states, in the DFT code (288 atoms): 27 s on one H200.", "dielectric-dependent r²SCAN hybrid single point of the perfect supercell, with a search for lower electronic states, in the DFT code (288 atoms): 42 s on one H200."]}